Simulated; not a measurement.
{"formula": "YOF", "space_group": "R-3m", "property": "a dopant's or impurity's charge states, levels and formation energy", "of": {"defect": "Cr on Y's site"}, "series": ["Guests on Y's site in YOF (R-3m)", "Cr on Y's site in different crystals"], "results": {"r²SCAN": {"method": {"name": "r²SCAN supercell at one k-point, searched from several starting structures in PBEsol, corrected for its size, and set against HSE06's band edges, with the energies of the states that are stable or nearly so from a larger supercell of 132 atoms", "program": "VASP 6.6.1 for the supercells and the alignment of the band edges, and our DFT code for the host's permittivities, gap in HSE06 and competing phases, with our own scripts for the search, the relaxations and the size correction", "known_error": "As it's run here, against 45 measured levels of 3d metals on a site (19 in Si or Ge), this method was 0.21 eV off on average, or 17% of the gap (101% at worst), and mostly too high, where guessing mid-gap is 24% off. Any that it didn't find in the gap (8) count as at its edge. That missed our pass mark, since it often mistook the change from one guest to another. As it's run here, 30 levels of 3d metals were 0.19 eV from measured ones on average, or 22% of their mean depth, and mostly too high. Any that it didn't find in the gap (1) count as at its edge. The tests of the method as it's run here weren't blind: the calculation, and our rules for which values count, were refined after results on those cases had been seen, though nothing was fitted to them. With earlier builds and no larger supercell, a blind test passed our mark on 28 levels of Ti to Cu, nearly all in tetrahedral semiconductors, whose depths were 0.18 eV from measured ones on average (21% of the mean depth), though both in gaps of over 3.5 eV were 0.8 eV too high. Formation energies were checked only for 8 interstitial 3d metals in Si, and were 0.43 eV (16%) from measured ones on average, and mostly too low.", "formation_energies": "They are VASP's, all lowered by 0.05 eV, which is our DFT code's difference from it on single points at a charge of 0, each with its own elements. That is because VASP's PAW files here are lighter."}, "values": {"host_band_gap_in_HSE06_eV": 6.64, "stable_charges": [3, 2, 1, 0, -1, -2, -3], "transition_levels": [{"charges": "+3/+2", "above_valence_band_eV": 0.97, "below_conduction_band_eV": 5.67}, {"charges": "+2/+1", "above_valence_band_eV": 1.48, "below_conduction_band_eV": 5.16}, {"charges": "+1/0", "above_valence_band_eV": 3.09, "below_conduction_band_eV": 3.55}, {"charges": "0/-1", "above_valence_band_eV": 3.94, "below_conduction_band_eV": 2.7}, {"charges": "-1/-2", "above_valence_band_eV": 5.85, "below_conduction_band_eV": 0.79}, {"charges": "-2/-3", "above_valence_band_eV": 6.62, "below_conduction_band_eV": 0.02}], "formation_energy_with_fermi_level_at_valence_band_top_eV": {"+3": -3.34, "+2": -2.37, "+1": -0.89, "0": 2.2, "-1": 6.14, "-2": 12.0, "-3": 18.61}, "formation_energy_with_fermi_level_in_mid_gap_eV": 2.2, "growth_for_these_energies": {"favours_the_defect": "most", "chemical_potentials_from_elements_at_0_K_eV": {"Cr": 0.0, "Y": -3.71}, "in_equilibrium_with": ["solid YCrO₃ from the Materials Project", "solid Y₃O₂F₅ (structure by analogy)"]}, "unpaired_electrons": {"+3": 0, "+2": 1, "+1": 2, "0": 3, "-1": 4, "-2": 3, "-3": null}}, "bader_charges": {"method": "Bader's partition of r²SCAN's density in our DFT code, on VASP's structures and spins, in units of e. They are usually much smaller than formal charges.", "by_the_cell's_charge": {"+3": {"guest": 2.21, "atom_that_it_replaces": 2.29, "nearest_neighbours": [{"element": "O", "count": 4, "mean_charge": -0.97, "in_the_perfect_crystal": -1.44}]}, "+2": {"guest": 2.12, "atom_that_it_replaces": 2.29, "nearest_neighbours": [{"element": "O", "count": 4, "mean_charge": -1.12, "in_the_perfect_crystal": -1.44}]}, "+1": {"guest": 2.0, "atom_that_it_replaces": 2.29, "nearest_neighbours": [{"element": "O", "count": 4, "mean_charge": -1.26, "in_the_perfect_crystal": -1.44}]}, "0": {"guest": 1.83, "atom_that_it_replaces": 2.29, "nearest_neighbours": [{"element": "O", "count": 4, "mean_charge": -1.36, "in_the_perfect_crystal": -1.44}]}, "−1": {"guest": 1.42, "atom_that_it_replaces": 2.29, "nearest_neighbours": [{"element": "O", "count": 3, "mean_charge": -1.41, "in_the_perfect_crystal": -1.44}, {"element": "F", "count": 1, "mean_charge": -0.84, "in_the_perfect_crystal": -0.85}]}, "−2": {"guest": 1.01, "atom_that_it_replaces": 2.29, "nearest_neighbours": [{"element": "O", "count": 3, "mean_charge": -1.42, "in_the_perfect_crystal": -1.44}, {"element": "F", "count": 1, "mean_charge": -0.84, "in_the_perfect_crystal": -0.85}]}, "−3": {"guest": 0.62, "atom_that_it_replaces": 2.29, "nearest_neighbours": [{"element": "O", "count": 3, "mean_charge": -1.45, "in_the_perfect_crystal": -1.44}]}}}, "second_code": {"method": "Our DFT code repeated the stable states in r²SCAN as single points on VASP's structures and spins, with its own PAW files and its own energies of the elements. It then searched each for a lower electronic state, with the spin free and the atoms held. The structures, the band edges, any change in a larger supercell and any hydrogen-like estimate are taken from the first calculation, so those aren't checked.", "levels_above_valence_band": {"(+3/+2)": {"VASP_eV": 0.97, "dft_eV": 1.0, "difference_as_percent_of_the_gap": 0.5}, "(+2/+1)": {"VASP_eV": 1.48, "dft_eV": 1.51, "difference_as_percent_of_the_gap": 0.4}, "(+1/0)": {"VASP_eV": 3.09, "dft_eV": 3.12, "difference_as_percent_of_the_gap": 0.3}, "(0/−1)": {"VASP_eV": 3.94, "dft_eV": 3.95, "difference_as_percent_of_the_gap": 0.2}, "(−1/−2)": {"VASP_eV": 5.85, "dft_eV": 5.83, "difference_as_percent_of_the_gap": -0.4}, "(−2/−3)": {"VASP_eV": 6.62, "dft_eV": 6.6, "difference_as_percent_of_the_gap": -0.2}}, "formation_energy_from_the_elements_in_mid_gap": {"VASP_eV": 5.97, "dft_eV": 5.92, "difference_as_percent": -0.9}, "search_by_charge": {"+3": "It found no state more than 0.05 eV lower.", "+2": "It found no state more than 0.05 eV lower.", "+1": "It found no state more than 0.05 eV lower.", "0": "It found no state more than 0.05 eV lower.", "−1": "It found no state more than 0.05 eV lower.", "−2": "It found no state more than 0.05 eV lower.", "−3": "It found no state more than 0.05 eV lower."}}, "g0w0": {"method": "Our DFT code ran G₀W₀ from r²SCAN, without spin–orbit coupling, on the host's own cell, with a k-mesh of 8×8×4, and on the defect's closed shells, with the supercell's 66 sites and one k-point. A closed shell's quasiparticle gives the level with the atoms held, and our own code corrects that for the cell's size, taking its charge as a point. VASP's energy of the relaxation that follows is added where an electron leaves, and subtracted where one arrives. A level that takes several electrons at once is the mean of its steps. These levels weren't converged in the cell's size or checked against measurements, and a d or f level can depend strongly on the functional from which G₀W₀ starts.", "host's_gap_eV": 7.62, "levels": {"(+3/+2)": {"r²SCAN's_level_as_percent_of_HSE06's_gap": 15, "G₀W₀'s_level_above_its_valence_band_eV": 1.1, "as_percent_of_its_gap": 14, "steps": [{"from_charge": 3, "to_charge": 2, "G₀W₀'s_level_with_the_atoms_held_eV": 2.51, "r²SCAN's_relaxation_energy_eV": 1.24, "change_in_a_larger_supercell_eV": -0.17}]}}}}, "HSE06": {"method": {"name": "HSE06 supercell at one k-point, with the atoms relaxed from where r²SCAN left them after a search in PBEsol, and corrected for its size, with r²SCAN's changes of energy in a larger supercell of 132 atoms", "program": "Our DFT code, after the semilocal runs in VASP 6.6.1, with our own scripts for the search, the relaxations and the size correction", "known_error": "As it's run here, against 45 measured levels of 3d metals on a site (19 in Si or Ge), this method was 0.18 eV off on average, or 16% of the gap (101% at worst), where guessing mid-gap is 24% off. Any that it didn't find in the gap (7) count as at its edge. That missed our pass mark, since it often mistook the change from one guest to another. As it's run here, 30 levels of 3d metals were 0.18 eV from measured ones on average, or 21% of their mean depth. Any that it didn't find in the gap (5) count as at its edge. The tests of the method as it's run here weren't blind: the calculation, and our rules for which values count, were refined after results on those cases had been seen, though nothing was fitted to them."}, "values": {"host_band_gap_eV": 6.64, "stable_charges": [3, 2, 1, 0, -1, -2, -3], "transition_levels": [{"charges": "+3/+2", "above_valence_band_eV": 0.62, "below_conduction_band_eV": 6.02}, {"charges": "+2/+1", "above_valence_band_eV": 1.19, "below_conduction_band_eV": 5.45}, {"charges": "+1/0", "above_valence_band_eV": 2.84, "below_conduction_band_eV": 3.79}, {"charges": "0/-1", "above_valence_band_eV": 3.66, "below_conduction_band_eV": 2.98}, {"charges": "-1/-2", "above_valence_band_eV": 6.0, "below_conduction_band_eV": 0.64}, {"charges": "-2/-3", "above_valence_band_eV": 6.58, "below_conduction_band_eV": 0.06}], "capture_of_a_carrier": {"charge_before": -1, "captures": "hole", "zero_phonon_line_eV": 3.66, "relaxation_energy_eV": 1.99, "mean_phonon_energy_meV": 51, "huang_rhys_factor": 38.7, "classical_barrier_to_nonradiative_capture_eV": 0.35, "emission_peak_if_radiative_eV": 1.67, "emission_width_at_300_K_eV": 0.86}}}, "DD-RSH-CAM": {"method": {"name": "DD-RSH-CAM supercell at one k-point, with the atoms relaxed from where r²SCAN left them after a search in PBEsol, and corrected for its size, with r²SCAN's changes of energy in a larger supercell of 132 atoms", "program": "Our DFT code, after the semilocal runs in VASP 6.6.1, with our own scripts for the search, the relaxations and the size correction", "known_error": "As it's run here, against 42 measured levels of 3d metals on a site (19 in Si or Ge), this method was 0.23 eV off on average, or 19% of the gap (89% at worst), where guessing mid-gap is 24% off. Any that it didn't find in the gap (7) count as at its edge. That missed our pass mark, since it often mistook the change from one guest to another. It gave no value for 3 more. As it's run here, 27 levels of 3d metals were 0.44 eV from measured ones on average, or 51% of their mean depth. We count that as a miss. Any that it didn't find in the gap (7) count as at its edge. It gave no value for 3 more, which may be the harder ones. The tests of the method as it's run here weren't blind: the calculation, and our rules for which values count, were refined after results on those cases had been seen, though nothing was fitted to them."}, "values": {"host_band_gap_eV": 8.52, "stable_charges": [3, 2, 1, 0, -1, -2, -3], "transition_levels": [{"charges": "+3/+2", "above_valence_band_eV": 0.97, "below_conduction_band_eV": 7.56}, {"charges": "+2/+1", "above_valence_band_eV": 1.48, "below_conduction_band_eV": 7.04}, {"charges": "+1/0", "above_valence_band_eV": 3.28, "below_conduction_band_eV": 5.24}, {"charges": "0/-1", "above_valence_band_eV": 4.64, "below_conduction_band_eV": 3.88}, {"charges": "-1/-2", "above_valence_band_eV": 7.44, "below_conduction_band_eV": 1.08}, {"charges": "-2/-3", "above_valence_band_eV": 8.03, "below_conduction_band_eV": 0.49}], "capture_of_a_carrier": {"charge_before": -1, "captures": "hole", "zero_phonon_line_eV": 4.64, "relaxation_energy_eV": 2.21, "mean_phonon_energy_meV": 53, "huang_rhys_factor": 41.6, "classical_barrier_to_nonradiative_capture_eV": 0.67, "emission_peak_if_radiative_eV": 2.43, "emission_width_at_300_K_eV": 0.92}}}}, "formation_energy_from_the_elements_in_mid_gap": {"about": "The guest comes from its element at 0 K, and any atom that it replaces returns to its own, so no compound limits their chemical potentials. The Fermi level is in the middle of HSE06's gap, and each method has its own lowest charge there. The elements have r²SCAN's structures and magnetic orders in each method, but for weak moments and moves worth under 0.05 eV, and any change that r²SCAN found in a larger supercell is added in each. Unless it's noted otherwise, the r²SCAN and rev-vdW-DF2 values are VASP's, shifted by our DFT code's difference from it on single points in r²SCAN. The HSE06 value comes from the same code and supercells as its levels, with no dispersion forces. The rev-vdW-DF2 value comes from single points in VASP on r²SCAN's structures and spins, at each charge within 0.5 eV of the lowest in r²SCAN. HSE06's and rev-vdW-DF2's formation energies haven't been checked against measurements. The charge in mid-gap is 0 in r²SCAN, 0 in HSE06, +1 in rev-vdW-DF2. HSE06's value rests on elemental Cr and Y, and a hybrid is poorly suited to a magnetic metal.", "r²SCAN": {"program": "VASP, shifted towards our DFT code", "charge": 0, "energy_eV": 5.92}, "HSE06": {"program": "our DFT code", "charge": 0, "energy_eV": 5.61, "by_charge_with_fermi_level_at_valence_band_top_eV": {"+3": 0.96, "+1": 2.77, "0": 5.61, "−1": 9.27, "−2": 15.27, "−3": 21.85}}, "rev-vdW-DF2": {"program": "VASP, shifted towards our DFT code", "charge": 1, "energy_eV": 6.29}}, "explaining_quantities": {"about": "These are for the first supercell, and the charges that came out stable, except those whose energy is only an estimate. Each functional relaxes from the last one's structure, and stops once it's predicted to gain under 8 meV more (16 in r²SCAN, after its first step), so distances may be a few hundredths of an Å off its own minimum, or still the last one's. One k-point can split bonds that should be equal, by as much as 6% for a soft centre in a narrow gap, and so a splitting of that size doesn't show a real distortion. A guest's move off its site may be false too. Orbitals are Kohn–Sham ones at the supercell's one k-point, which misses the band edges, and count from that functional's own valence-band top with no correction for the cell's charge, so they aren't transition levels. The nearest atoms needn't all be bonded.", "host_band_edges_on_r²SCAN's_structure_with_the_mean_potentials_aligned": {"r²SCAN": {"valence_band_top_eV": 0.0, "conduction_band_bottom_eV": 5.5}, "HSE06": {"valence_band_top_eV": -0.74, "conduction_band_bottom_eV": 5.89}}, "host_static_permittivity_in_r²SCAN_principal_values": [11.8, 12.6, 12.6], "r²SCAN": {"moments_and_shares": "within VASP's atomic spheres", "nearest_atoms_of_the_replaced_atom_Å": {"O": [2.26, 2.26, 2.26, 2.27], "F": [2.42, 2.43, 2.43, 2.43]}, "by_charge": {"+3": {"nearest_atoms_Å": {"O": [1.63, 1.64, 1.64, 1.7], "F": [3.16, 3.19, 3.21], "Y": [3.24]}, "guest_off_its_site_Å": 0.75, "largest_move_of_a_host_atom_Å": 0.63, "the_cell's_moment_μB": 0, "highest_filled_orbital": {"eV": 0.01, "percent_on_the_guest": 0}, "lowest_empty_orbital": {"eV": 1.3, "percent_on_the_guest": 68}}, "+2": {"nearest_atoms_Å": {"O": [1.68, 1.72, 1.72, 1.77], "F": [3.07, 3.12, 3.18, 3.19]}, "guest_off_its_site_Å": 0.7, "largest_move_of_a_host_atom_Å": 0.53, "the_cell's_moment_μB": 1, "moment_on_the_guest_μB": 0.93, "highest_filled_orbital": {"eV": 0.77, "percent_on_the_guest": 63}, "lowest_empty_orbital": {"eV": 1.53, "percent_on_the_guest": 70}}, "+1": {"nearest_atoms_Å": {"O": [1.78, 1.79, 1.79, 1.85], "F": [3.01, 3.03, 3.05, 3.07]}, "guest_off_its_site_Å": 0.6, "largest_move_of_a_host_atom_Å": 0.41, "the_cell's_moment_μB": 2, "moment_on_the_guest_μB": 1.81, "highest_filled_orbital": {"eV": 1.07, "percent_on_the_guest": 68}, "lowest_empty_orbital": {"eV": 3.25, "percent_on_the_guest": 68}}, "0": {"nearest_atoms_Å": {"O": [1.89, 1.95, 1.97, 1.98], "F": [2.72, 2.83, 2.87, 2.95]}, "guest_off_its_site_Å": 0.43, "largest_move_of_a_host_atom_Å": 0.3, "the_cell's_moment_μB": 3, "moment_on_the_guest_μB": 2.62, "highest_filled_orbital": {"eV": 2.05, "percent_on_the_guest": 68}, "lowest_empty_orbital": {"eV": 3.61, "percent_on_the_guest": 76}}, "-1": {"nearest_atoms_Å": {"O": [1.96, 1.98, 1.99, 3.02], "F": [2.07, 3.04, 3.14], "Y": [3.14]}, "guest_off_its_site_Å": 0.78, "largest_move_of_a_host_atom_Å": 0.19, "the_cell's_moment_μB": 4, "moment_on_the_guest_μB": 3.27, "highest_filled_orbital": {"eV": 2.58, "percent_on_the_guest": 83}, "lowest_empty_orbital": {"eV": 5.3, "percent_on_the_guest": 34}}, "-2": {"nearest_atoms_Å": {"O": [1.97, 1.98, 1.98], "F": [2.06], "Y": [3.0, 3.0, 3.13, 3.14]}, "guest_off_its_site_Å": 0.94, "largest_move_of_a_host_atom_Å": 0.25, "the_cell's_moment_μB": 3, "moment_on_the_guest_μB": 2.92, "highest_filled_orbital": {"eV": 4.17, "percent_on_the_guest": 34}, "lowest_empty_orbital": {"eV": 5.63, "percent_on_the_guest": 18}}, "-3": {"is_settled": false, "nearest_atoms_Å": {"O": [2.02, 2.02, 2.27, 2.94], "F": [2.66, 3.07], "Y": [2.99, 2.99]}, "guest_off_its_site_Å": 0.79, "largest_move_of_a_host_atom_Å": 0.47, "the_cell's_moment_μB": 4, "moment_on_the_guest_μB": 3.53, "highest_filled_orbital": {"eV": 4.51, "percent_on_the_guest": 79}, "lowest_empty_orbital": {"eV": 5.72, "percent_on_the_guest": 5}}}}, "HSE06": {"moments_and_shares": "Hirshfeld's and Voronoi's, in our DFT code", "nearest_atoms_of_the_replaced_atom_Å": {"O": [2.26, 2.26, 2.26, 2.26], "F": [2.43, 2.43, 2.43, 2.43]}, "by_charge": {"+3": {"nearest_atoms_Å": {"O": [1.62, 1.68], "F": [3.17, 3.2, 3.23], "Y": [3.24]}, "guest_off_its_site_Å": 0.75, "largest_move_of_a_host_atom_Å": 0.66, "the_cell's_moment_μB": 0, "highest_filled_orbital": {"eV": -0.01, "percent_on_the_guest": 0}, "lowest_empty_orbital": {"eV": 2.83, "percent_on_the_guest": 62}}, "+2": {"nearest_atoms_Å": {"O": [1.65, 1.7, 1.7, 1.75], "F": [3.08, 3.13, 3.2], "Y": [3.2]}, "guest_off_its_site_Å": 0.7, "largest_move_of_a_host_atom_Å": 0.56, "the_cell's_moment_μB": 1, "moment_on_the_guest_μB": 0.93, "highest_filled_orbital": {"eV": 0.24, "percent_on_the_guest": 44}, "lowest_empty_orbital": {"eV": 3.12, "percent_on_the_guest": 65}}, "+1": {"nearest_atoms_Å": {"O": [1.77, 1.78, 1.78, 1.83], "F": [3.01, 3.04, 3.06, 3.09]}, "guest_off_its_site_Å": 0.6, "largest_move_of_a_host_atom_Å": 0.42, "the_cell's_moment_μB": 2, "moment_on_the_guest_μB": 1.87, "highest_filled_orbital": {"eV": 0.47, "percent_on_the_guest": 50}, "lowest_empty_orbital": {"eV": 4.74, "percent_on_the_guest": 60}}, "0": {"nearest_atoms_Å": {"O": [1.88, 1.95, 1.97, 1.99], "F": [2.73, 2.87, 2.9, 2.97]}, "guest_off_its_site_Å": 0.45, "largest_move_of_a_host_atom_Å": 0.3, "the_cell's_moment_μB": 3, "moment_on_the_guest_μB": 2.76, "highest_filled_orbital": {"eV": 1.41, "percent_on_the_guest": 53}, "lowest_empty_orbital": {"eV": 4.91, "percent_on_the_guest": 68}}, "-1": {"nearest_atoms_Å": {"O": [1.97, 2.0, 2.0, 3.01], "F": [2.08, 3.04, 3.12, 3.14]}, "guest_off_its_site_Å": 0.75, "largest_move_of_a_host_atom_Å": 0.19, "the_cell's_moment_μB": 4, "moment_on_the_guest_μB": 3.61, "highest_filled_orbital": {"eV": 2.07, "percent_on_the_guest": 77}, "lowest_empty_orbital": {"eV": 6.56, "percent_on_the_guest": 20}}, "-2": {"nearest_atoms_Å": {"O": [1.97, 1.99, 1.99], "F": [2.07], "Y": [3.0, 3.0, 3.13, 3.14]}, "guest_off_its_site_Å": 0.92, "largest_move_of_a_host_atom_Å": 0.26, "the_cell's_moment_μB": 3, "moment_on_the_guest_μB": 3.24, "highest_filled_orbital": {"eV": 4.7, "percent_on_the_guest": 32}, "lowest_empty_orbital": {"eV": 6.72, "percent_on_the_guest": 7}}, "-3": {"nearest_atoms_Å": {"O": [2.03, 2.03, 2.28, 2.96], "F": [2.65, 3.07], "Y": [2.98, 2.99]}, "guest_off_its_site_Å": 0.78, "largest_move_of_a_host_atom_Å": 0.48, "the_cell's_moment_μB": 4, "moment_on_the_guest_μB": 3.96, "highest_filled_orbital": {"eV": 4.82, "percent_on_the_guest": 21}, "lowest_empty_orbital": {"eV": 6.8, "percent_on_the_guest": 12}}}}, "DD-RSH-CAM": {"moments_and_shares": "Hirshfeld's and Voronoi's, in our DFT code", "nearest_atoms_of_the_replaced_atom_Å": {"O": [2.26, 2.26, 2.26, 2.26], "F": [2.43, 2.43, 2.43, 2.43]}, "by_charge": {"+3": {"nearest_atoms_Å": {"O": [1.59, 1.6, 1.66], "F": [3.21, 3.24], "Y": [3.24, 3.24]}, "guest_off_its_site_Å": 0.78, "largest_move_of_a_host_atom_Å": 0.68, "the_cell's_moment_μB": 0, "highest_filled_orbital": {"eV": -0.01, "percent_on_the_guest": 0}, "lowest_empty_orbital": {"eV": 5.06, "percent_on_the_guest": 62}}, "+2": {"nearest_atoms_Å": {"O": [1.63, 1.68, 1.68, 1.73], "F": [3.13, 3.18], "Y": [3.18, 3.18]}, "guest_off_its_site_Å": 0.74, "largest_move_of_a_host_atom_Å": 0.59, "the_cell's_moment_μB": 1, "moment_on_the_guest_μB": 1.03, "highest_filled_orbital": {"eV": -0.02, "percent_on_the_guest": 0}, "lowest_empty_orbital": {"eV": 5.24, "percent_on_the_guest": 66}}, "+1": {"nearest_atoms_Å": {"O": [1.75, 1.76, 1.77, 1.81], "F": [3.07, 3.09, 3.11], "Y": [3.18]}, "guest_off_its_site_Å": 0.65, "largest_move_of_a_host_atom_Å": 0.44, "the_cell's_moment_μB": 2, "moment_on_the_guest_μB": 1.94, "highest_filled_orbital": {"eV": -0.06, "percent_on_the_guest": 0}, "lowest_empty_orbital": {"eV": 6.94, "percent_on_the_guest": 59}}, "0": {"nearest_atoms_Å": {"O": [1.87, 1.93, 1.96, 1.99], "F": [2.77, 2.96, 2.96, 3.02]}, "guest_off_its_site_Å": 0.49, "largest_move_of_a_host_atom_Å": 0.33, "the_cell's_moment_μB": 3, "moment_on_the_guest_μB": 2.8, "highest_filled_orbital": {"eV": 0.59, "percent_on_the_guest": 30}, "lowest_empty_orbital": {"eV": 7.48, "percent_on_the_guest": 63}}, "-1": {"nearest_atoms_Å": {"O": [2.0, 2.02, 2.02, 3.0], "F": [2.08, 3.02, 3.1, 3.12]}, "guest_off_its_site_Å": 0.7, "largest_move_of_a_host_atom_Å": 0.21, "the_cell's_moment_μB": 4, "moment_on_the_guest_μB": 3.69, "highest_filled_orbital": {"eV": 1.34, "percent_on_the_guest": 70}, "lowest_empty_orbital": {"eV": 8.59, "percent_on_the_guest": 8}}, "-2": {"nearest_atoms_Å": {"O": [2.0, 2.01, 2.01], "F": [2.07, 3.13], "Y": [3.04, 3.04, 3.17]}, "guest_off_its_site_Å": 0.87, "largest_move_of_a_host_atom_Å": 0.28, "the_cell's_moment_μB": 3, "moment_on_the_guest_μB": 3.45, "highest_filled_orbital": {"eV": 5.52, "percent_on_the_guest": 24}, "lowest_empty_orbital": {"eV": 8.63, "percent_on_the_guest": 5}}, "-3": {"nearest_atoms_Å": {"O": [2.03, 2.03, 2.31, 3.0], "F": [2.62, 3.06], "Y": [3.02, 3.02]}, "guest_off_its_site_Å": 0.76, "largest_move_of_a_host_atom_Å": 0.48, "the_cell's_moment_μB": 4, "moment_on_the_guest_μB": 4.04, "highest_filled_orbital": {"eV": 5.65, "percent_on_the_guest": 19}, "lowest_empty_orbital": {"eV": 8.72, "percent_on_the_guest": 11}}}}}, "structure": {"host": {"relaxed_in": "r²SCAN", "relaxed_by": "our DFT code", "cell": {"a": 3.796, "c": 18.899}, "sites": [["Y", "6c", 0, 0, 0.2415], ["O", "6c", 0, 0, 0.1213], ["F", "6c", 0, 0, 0.3695]], "starting_structure": "a measured one from the Crystallography Open Database"}, "defect_in_r²SCAN": {"supercell_vectors_Å": [[7.592, -6.575, 0.0], [-7.592, -2.192, 6.3], [-1.898, -7.671, -6.3]], "the_16_nearest_atoms_from_the_guest_by_charge_Å": {"+3": [["O", 0.01, -1.6, 0.3], ["O", 1.41, 0.78, 0.33], ["O", -1.39, 0.79, 0.39], ["O", -0.03, 0.04, -1.7], ["F", 0.04, 2.5, 1.93], ["F", -2.16, -1.34, 1.92], ["F", 2.2, -1.3, 1.94], ["Y", 0.0, -2.32, -2.26], ["F", -0.02, 0.02, 3.24], ["Y", 2.01, 1.13, -2.29], ["Y", -2.02, 1.14, -2.34], ["F", 1.85, -1.13, -3.12], ["F", -1.89, -1.1, -3.16], ["Y", -1.8, 3.34, 0.81], ["Y", -3.8, -0.12, 0.8], ["O", 1.88, 3.1, -1.4]], "+2": [["O", -1.44, 0.81, 0.25], ["O", 0.06, -1.71, 0.13], ["O", 1.53, 0.76, 0.16], ["O", -0.01, 0.03, -1.77], ["F", 0.04, 2.45, 1.86], ["F", -2.12, -1.32, 1.86], ["F", 0.01, 0.01, 3.18], ["F", 2.21, -1.31, 1.9], ["Y", 0.03, -2.29, -2.25], ["Y", 2.0, 1.1, -2.27], ["Y", -1.97, 1.11, -2.33], ["Y", -1.8, 3.31, 0.74], ["Y", -3.78, -0.11, 0.74], ["Y", 1.86, 3.3, 0.74], ["F", 1.89, -1.16, -3.18], ["F", -1.91, -1.13, -3.22]], "+1": [["O", 0.0, -1.78, 0.02], ["O", 1.56, 0.87, 0.04], ["O", -1.55, 0.89, 0.06], ["O", -0.01, 0.03, -1.85], ["F", 0.01, 2.45, 1.75], ["F", -2.12, -1.26, 1.76], ["F", 2.14, -1.24, 1.78], ["F", -0.01, 0.02, 3.07], ["Y", 0.0, -2.24, -2.32], ["Y", 1.94, 1.12, -2.33], ["Y", -1.95, 1.11, -2.34], ["Y", -1.83, 3.29, 0.61], ["Y", -3.77, -0.05, 0.62], ["Y", 1.84, 3.29, 0.62], ["Y", 3.8, -0.05, 0.61], ["Y", 1.97, -3.26, 0.64]], "0": [["O", -0.01, 0.01, -1.89], ["O", 0.05, -1.94, -0.12], ["O", 1.77, 0.86, -0.12], ["O", -1.75, 0.92, -0.12], ["F", 0.02, 2.26, 1.51], ["F", 0.02, -0.05, 2.83], ["F", -2.06, -1.25, 1.56], ["F", 2.13, -1.28, 1.59], ["Y", -1.93, 1.06, -2.45], ["Y", 1.95, 1.05, -2.44], ["Y", 0.02, -2.24, -2.43], ["Y", -1.85, 3.2, 0.44], ["Y", 1.87, 3.2, 0.45], ["Y", -3.76, -0.06, 0.44], ["Y", -1.89, -3.28, 0.43], ["Y", 3.79, -0.08, 0.44]], "-1": [["O", 0.54, 0.31, -1.86], ["O", -1.34, 1.45, -0.16], ["O", 0.57, -1.9, -0.16], ["F", -1.28, -0.73, 1.45], ["O", 2.61, 1.5, -0.19], ["F", 0.57, 0.35, 2.97], ["Y", -1.34, 1.45, -2.45], ["F", 2.62, -0.84, 1.53], ["Y", 0.58, -1.89, -2.45], ["F", 0.57, 2.7, 1.54], ["Y", -3.25, 0.35, 0.42], ["Y", -1.33, -2.99, 0.39], ["Y", 2.48, 1.42, -2.35], ["O", -3.22, -1.86, -0.14], ["O", -3.22, 0.34, -1.85], ["O", -1.33, -2.96, -1.88]], "-2": [["O", 0.73, 0.42, -1.78], ["O", -1.21, 1.56, -0.06], ["O", 0.74, -1.83, -0.06], ["F", -1.17, -0.67, 1.56], ["Y", 0.65, -1.78, -2.33], ["Y", -1.21, 1.46, -2.33], ["Y", -1.22, -2.85, 0.43], ["Y", -3.08, 0.39, 0.45], ["F", 0.7, 0.41, 3.05], ["O", 2.81, 1.61, -0.12], ["F", 2.77, -0.76, 1.61], ["F", 0.71, 2.79, 1.62], ["O", -3.18, -1.83, -0.04], ["O", -3.16, 0.45, -1.81], ["O", -1.22, -2.96, -1.84], ["F", -1.21, -0.67, -3.44]], "-3, not settled": [["O", 1.97, 0.41, -0.04], ["O", -1.98, 0.42, -0.03], ["O", 0.0, -0.73, -2.14], ["F", -0.02, 1.98, 1.78], ["O", 0.01, -2.94, -0.13], ["Y", -1.83, 0.48, -2.31], ["Y", 1.83, 0.51, -2.31], ["F", -0.02, -0.58, 3.02], ["Y", 1.79, 2.6, 0.45], ["Y", -1.83, 2.6, 0.43], ["F", 2.08, -1.83, 1.64], ["F", -2.09, -1.84, 1.63], ["Y", 0.0, -2.87, -2.33], ["O", 1.95, 2.71, -1.79], ["O", -1.97, 2.68, -1.84], ["F", 0.02, 1.63, -3.47]]}}}, "notes": {"on all the methods": ["Charges from +3 to −3 were calculated, in a supercell of 66 atoms whose images lie 10.0 Å apart. There, at one mean-value k-point, away from Γ, VASP relaxed 104 defect structures with PBEsol, and then, with r²SCAN, the best at each charge that the defect held. A relaxation stops, often at its first step in the second functional, once it is predicted to gain under 4 meV more in the first or 8 meV in the second (16 after its first step), and that gain is counted. One that runs out of steps may have up to 50 meV left. The size correction (after Kumagai and Oba) uses a static permittivity of 11.8 to 12.6 by axis. Of the structures in PBEsol, 44 began from random distortions, at charges of +3, +2, +1, 0, −1, −2 and −3, and five of these came to no usable end. Where PBEsol left other forms near the best there, the lowest few were relaxed in r²SCAN too. Last, six in PBEsol began from the best structure of a nearby charge. That stage found no clearly lower state that is counted. Since the first supercell's size can decide between close structures, two more of them, at charges of +3 and −3, were relaxed in r²SCAN in a larger one too. For the charge −3 such a structure lies 0.14 eV (2% of HSE06's gap) below the earlier choice there, and 0.03 eV below it in the first supercell. It takes that one's place in both cells. A structure that was replaced didn't go on to the hybrids, in which it could be the lower.", "Only the nearest neighbours are listed, so longer bonds may be left out.", "Every value leaves out spin–orbit coupling, which in r²SCAN hardly changes the host's gap.", "The host was relaxed with its symmetry kept. On a coarser k-mesh that both codes took, VASP's gap with the supercell's PAW files differs from our DFT code's in HSE06 by −0.002 eV (+0.0%), and in DD-RSH-CAM by +0.013 eV (+0.2%).", "DD-RSH-CAM's share of exact exchange comes from the electronic permittivity in r²SCAN, and wasn't made self-consistent. Fitted to the screening in the random-phase approximation on r²SCAN's bands, its inverse range is 1.47 Å⁻¹.", "The search can still miss a lower structure. In 91 settled defects of a random sample, twelve further random starting structures at each charge that they held lowered the least energy at some Fermi level by over 0.1 eV in 11, in r²SCAN's first supercell. The median of those falls was 0.4 eV (17% of the gap), and the largest 1.9 eV. Counting unstable charges too, 27 of 424 states fell by over 0.1 eV. This record's values include no such further random structures.", "To scale any error here, 0.1 eV is 1.5% of this crystal's gap in HSE06. The tests and other runs of ours that the methods' notes cite mostly used earlier builds of the programs."], "on r²SCAN": ["Aligned by the mean electrostatic potential, HSE06's valence-band top lies 0.74 eV below r²SCAN's, and its conduction-band bottom 0.39 eV above r²SCAN's, whose gap is 5.50 eV with the supercell's settings. Unless it is said below, a deep level stays put while those edges move, so its depth changes by that edge's shift.", "With r²SCAN, VASP also relaxed the states that are stable or nearly so in a larger supercell, of 132 atoms whose images lie 12.8 Å apart, and corrected them likewise. That changed their energies by +0.41 eV at +3, +0.24 eV at +2, +0.10 eV at +1, +0.03 eV at 0, +0.02 eV at −1, +0.04 eV at −2 and +0.06 eV at −3. The results include those changes, while the structures and the relaxation that follows a capture are the first cell's. Any other charge takes the change of the nearest one that was repeated, or of that one's earlier structure where the larger cell chose another. Counting from the valence-band top, and with the structures that the larger cell chose, the first cell alone gave (+3/+2) at 1.14 eV; (+2/+1) at 1.62 eV; (+1/0) at 3.17 eV; (0/−1) at 3.95 eV; (−1/−2) at 5.84 eV; (−2/−3) at 6.59 eV. A still larger cell might move (+3/+2) and (+2/+1) by up to as much again, either way.", "At a charge of +3, it has 4 O at 1.63 to 1.70 Å, where Y had 4 O at 2.26 Å and 4 F at 2.43 Å (of which 4 F are now 3.16 to 3.24 Å away), and lies 0.7 Å off the site. At a charge of +2, with one unpaired electron and 85% of the atoms' spin on one Cr, it has 4 O at 1.68 to 1.77 Å, where Y had 4 O at 2.26 Å and 4 F at 2.43 Å (of which 4 F are now 3.07 to 3.19 Å away), and lies 0.7 Å off the site. At a charge of +1, with two unpaired electrons and 96% of the atoms' spin on one Cr, it has 4 O at 1.78 to 1.85 Å, where Y had 4 O at 2.26 Å and 4 F at 2.43 Å (of which 4 F are now 3.01 to 3.07 Å away), and lies 0.6 Å off the site. At a charge of 0, with three unpaired electrons and 96% of the atoms' spin on one Cr, it has 4 O at 1.89 to 1.98 Å, where Y had 4 O at 2.26 Å and 4 F at 2.43 Å (of which 4 F are now 2.72 to 2.95 Å away), and lies 0.4 Å off the site. At a charge of −1, with four unpaired electrons and 96% of the atoms' spin on one Cr, it has 3 O at 1.98 Å and 1 F at 2.07 Å, where Y had 4 O at 2.26 Å and 4 F at 2.43 Å (of which 1 O is now 3.02 Å away and 3 F are now 3.04 to 3.16 Å away), and lies 0.8 Å off the site.", "Of that relaxation, 0.45 eV is the correction for the cell's size, mostly for the ions' polarisation beyond it. The motion and its forces are only those within the cell. By the forces that set off that motion, the phonons' mean energy is 72 meV, and so the Huang–Rhys factor is 24. That makes the band 0.83 eV wide at half its height in the cold, and 0.88 eV at 300 K. The two states' parabolas cross 0.48 eV up, which is the classical barrier to capture without light. Any error in HSE06's gap passes into these energies. Stiff modes rule the phonons' mean energy, so the Huang–Rhys factor is a lower bound. This isn't the light of a transition within Cr's own d or f shells, which wasn't calculated. The electron is taken from its band's edge, though by this method it first traps itself in this crystal, by perhaps 0.66 eV, which would lower the zero-phonon line by as much. In our tests of an earlier version of this method in GaN, emission peaks were 0.15 to 0.9 eV too low, or 4 to 26% of its gap.", "Where Cr has a partly filled d or f shell, its levels are less sure, since r²SCAN misplaces such a shell. The spin isn't settled, since in the first supercell, with two unpaired electrons the charge of −3 lies only about 0.09 eV higher than with four. That near the conduction-band bottom, and at so high a charge, (−2/−3) may not lie in the gap at all, given the error of the correction for the cell's size.", "F₂ and O₂ are taken as no richer than at 1000 K and 1 bar, and all else is at 0 K. With the Fermi level less than 1.18 eV above the valence-band top, or less than 0.64 eV below the conduction-band bottom, its energy is below zero, so it would form until it had pushed the Fermi level back.", "The level (−2/−3) lies inside r²SCAN's own conduction band, and would leave the gap if it moved with that edge to HSE06's. By this method, the last hole at a charge of +3 is bound hardly more deeply, if at all, than one that traps itself in the perfect crystal, which gains 0.97 eV with its self-interaction avoided. So it may belong or pass to the host, and that charge may not be stable. By this method, the last electron at a charge of −2 and −3 is bound hardly more deeply, if at all, than one that traps itself in the perfect crystal, which gains perhaps 0.66 eV with its self-interaction avoided. So it may belong or pass to the host, and those charges may not be stable. Its structure at a charge of −2 and −3 isn't described here, and may differ by bonds that are broken or made. HSE06 often makes so wide a gap too narrow, by a few tenths of an eV or, in the widest, by over 2 eV, so levels may lie further from one edge or both than is given, and one just inside the true gap may be missed. The edges' error also passes into the formation energies of charged states, and of those with a shallow or localised carrier.", "The chemical potentials rest on energies at 0 K in r²SCAN, by our DFT code, of the elements, the host and any competing phases, each relaxed within its symmetry and searched for lower magnetic states in small cells. Those phases were picked from lists of known and predicted crystals by earlier calculations and learned potentials' estimates, so one may have been missed. Unmeasured cells that seem to be only the host with a little of the guest weren't counted.", "The formation energy depends only on the difference between the two chemical potentials, and other pairs may give the same.", "The potentials depend on a compound of which our lists have no measured structure. If it isn't really so stable, the defect would usually cost less."], "on HSE06": ["Our DFT code then relaxed the perfect cell and nine of the defect's structures in HSE06, on the same lattice. The perfect cell's atoms moved by up to 0.01 Å, which gained 0.02 eV, and the defect's structures were given the same moves beforehand. The valence-band top and the gap of 6.64 eV are HSE06's by our DFT code for the crystal's own cell, whose atoms were relaxed likewise, but on a k-mesh and with its symmetry kept. That hardly changed the gap.", "At each structure's end our DFT code searched for a lower electronic state, with the net spin free. The atoms were held in that search, so it can miss a state that is lower only once they have moved. For the states that count it found none more than 0.03 eV lower.", "With r²SCAN, VASP also relaxed the states that are stable or nearly so in a larger supercell, of 132 atoms whose images lie 12.8 Å apart, and corrected them likewise. That changed their energies by +0.41 eV at +3, +0.24 eV at +2, +0.10 eV at +1, +0.03 eV at 0, +0.02 eV at −1, +0.04 eV at −2 and +0.06 eV at −3. HSE06 wasn't run in that cell, and its energies at those charges are given the same changes. A still larger cell might move a level by up to as much again, either way. Any other charge takes the change of the nearest one that was repeated, or of that one's earlier structure where the larger cell chose another.", "As the Fermi level rises through the gap, the defect's charge goes from +3 to +2, then +1, then 0, then −1, then −2, then −3. (+3/+2) lies 0.62 eV above the valence-band top and 6.02 eV below the conduction-band bottom. (+2/+1) lies 1.19 eV above the valence-band top and 5.45 eV below the conduction-band bottom. (+1/0) lies 2.84 eV above the valence-band top and 3.79 eV below the conduction-band bottom. (0/−1) lies 3.66 eV above the valence-band top and 2.98 eV below the conduction-band bottom. (−1/−2) lies 6.00 eV above the valence-band top and 0.64 eV below the conduction-band bottom. (−2/−3) lies 6.58 eV above the valence-band top and 0.06 eV below the conduction-band bottom.", "Counting from the valence-band top, the study from r²SCAN's energies, in the same gap, has (+3/+2) at 0.97 eV; (+2/+1) at 1.48 eV; (+1/0) at 3.09 eV; (0/−1) at 3.94 eV; (−1/−2) at 5.85 eV; (−2/−3) at 6.62 eV.", "At a charge of +2, with one unpaired electron and 83% of the atoms' spin on one Cr, it has 4 O at 1.65 to 1.75 Å, where Y had 4 O at 2.26 Å and 4 F at 2.43 Å (of which 4 F are now 3.08 to 3.20 Å away), and lies 0.7 Å off the site. At a charge of 0, with three unpaired electrons and 92% of the atoms' spin on one Cr, it has 4 O at 1.88 to 1.99 Å, where Y had 4 O at 2.26 Å and 4 F at 2.43 Å (of which 4 F are now 2.73 to 2.97 Å away), and lies 0.5 Å off the site. At a charge of −1, with four unpaired electrons and 90% of the atoms' spin on one Cr, it has 3 O at 1.97 to 2.00 Å and 1 F at 2.08 Å, where Y had 4 O at 2.26 Å and 4 F at 2.43 Å (of which 1 O is now 3.01 Å away and 3 F are now 3.04 to 3.14 Å away), and lies 0.7 Å off the site.", "The defect's own relaxation in HSE06 gained 0.07 eV at +3, 0.04 eV at +2, 0.01 eV at +1, 0.02 eV at 0, 0.02 eV at −1, 0.02 eV at −2 and 0.02 eV at −3.", "At a charge of −1 the defect can capture a hole from the valence-band top, which frees 3.66 eV. The atoms then move, by 6.0 amu^½ Å in mass-weighted distance, and give 1.99 eV to phonons, so the emission peaks at 1.67 eV. Of that relaxation, 0.47 eV is the correction for the cell's size, mostly for the ions' polarisation beyond it. The motion and its forces are only those within the cell. By the forces that set off that motion, the phonons' mean energy is 51 meV, and so the Huang–Rhys factor is 39. That makes the band 0.75 eV wide at half its height in the cold, and 0.86 eV at 300 K. The two states' parabolas cross 0.35 eV up, which is the classical barrier to capture without light. Any error in HSE06's gap passes into these energies. Stiff modes rule the phonons' mean energy, so the Huang–Rhys factor is a lower bound. This isn't the light of a transition within Cr's own d or f shells, which wasn't calculated. This hybrid's light, as it's calculated here, wasn't checked against measurement.", "Where Cr has a partly filled d or f shell, its levels are less sure, since its starting structures and spins come from semilocal functionals, and a hybrid too can misplace such a shell. That near the conduction-band bottom, and at so high a charge, (−2/−3) may not lie in the gap at all, given the error of the correction for the cell's size.", "In the study in r²SCAN, the last hole at a charge of +3 is bound hardly more deeply, if at all, than one that traps itself in the perfect crystal, which gains 0.97 eV with its self-interaction avoided. So it may belong or pass to the host, and that charge may not be stable. In the study in r²SCAN, the last electron at a charge of −2 and −3 is bound hardly more deeply, if at all, than one that traps itself in the perfect crystal, which gains perhaps 0.66 eV with its self-interaction avoided. So it may belong or pass to the host, and those charges may not be stable. HSE06 often makes so wide a gap too narrow, by a few tenths of an eV or, in the widest, by over 2 eV, so levels may lie further from one edge or both than is given, and one just inside the true gap may be missed."], "on DD-RSH-CAM": ["Our DFT code then relaxed the perfect cell and nine of the defect's structures in DD-RSH-CAM, on the same lattice. The perfect cell's atoms moved by up to 0.01 Å, which gained 0.02 eV, and the defect's structures were given the same moves beforehand. The valence-band top and the gap of 8.52 eV are DD-RSH-CAM's by our DFT code for the crystal's own cell, whose atoms were relaxed likewise, but on a k-mesh and with its symmetry kept. That hardly changed the gap. DD-RSH-CAM's share of exact exchange falls from 100% at short range to 31% at long range, which is the inverse of the crystal's electronic permittivity, and is half way between at 0.3 Å.", "At each structure's end our DFT code searched for a lower electronic state, with the net spin free. The atoms were held in that search, so it can miss a state that is lower only once they have moved. For the states that count it found none more than 0.03 eV lower.", "With r²SCAN, VASP also relaxed the states that are stable or nearly so in a larger supercell, of 132 atoms whose images lie 12.8 Å apart, and corrected them likewise. That changed their energies by +0.41 eV at +3, +0.24 eV at +2, +0.10 eV at +1, +0.03 eV at 0, +0.02 eV at −1, +0.04 eV at −2 and +0.06 eV at −3. DD-RSH-CAM wasn't run in that cell, and its energies at those charges are given the same changes. A still larger cell might move a level by up to as much again, either way. Any other charge takes the change of the nearest one that was repeated, or of that one's earlier structure where the larger cell chose another.", "As the Fermi level rises through the gap, the defect's charge goes from +3 to +2, then +1, then 0, then −1, then −2, then −3. (+3/+2) lies 0.97 eV above the valence-band top and 7.56 eV below the conduction-band bottom. (+2/+1) lies 1.48 eV above the valence-band top and 7.04 eV below the conduction-band bottom. (+1/0) lies 3.28 eV above the valence-band top and 5.24 eV below the conduction-band bottom. (0/−1) lies 4.64 eV above the valence-band top and 3.88 eV below the conduction-band bottom. (−1/−2) lies 7.44 eV above the valence-band top and 1.08 eV below the conduction-band bottom. (−2/−3) lies 8.03 eV above the valence-band top and 0.49 eV below the conduction-band bottom.", "Counting from the valence-band top, the study from r²SCAN's energies, in HSE06's gap of 6.6 eV, has (+3/+2) at 0.97 eV; (+2/+1) at 1.48 eV; (+1/0) at 3.09 eV; (0/−1) at 3.94 eV; (−1/−2) at 5.85 eV; (−2/−3) at 6.62 eV.", "At a charge of +2, with one unpaired electron and 86% of the atoms' spin on one Cr, it has 4 O at 1.63 to 1.73 Å, where Y had 4 O at 2.26 Å and 4 F at 2.43 Å (of which 4 F are now 3.13 to 3.30 Å away), and lies 0.7 Å off the site. At a charge of +1, with two unpaired electrons and 96% of the atoms' spin on one Cr, it has 4 O at 1.75 to 1.81 Å, where Y had 4 O at 2.26 Å and 4 F at 2.43 Å (of which 4 F are now 3.07 to 3.19 Å away), and lies 0.7 Å off the site. At a charge of 0, with three unpaired electrons and 93% of the atoms' spin on one Cr, it has 4 O at 1.87 to 1.99 Å, where Y had 4 O at 2.26 Å and 4 F at 2.43 Å (of which 4 F are now 2.77 to 3.02 Å away), and lies 0.5 Å off the site. At a charge of −1, with four unpaired electrons and 92% of the atoms' spin on one Cr, it has 3 O at 2.01 Å and 1 F at 2.08 Å, where Y had 4 O at 2.26 Å and 4 F at 2.43 Å (of which 1 O is now 3.00 Å away and 3 F are now 3.02 to 3.12 Å away), and lies 0.7 Å off the site.", "The defect's own relaxation in DD-RSH-CAM gained 0.30 eV at +3, 0.16 eV at +2, 0.07 eV at +1, 0.05 eV at 0, 0.05 eV at −1, 0.06 eV at −2 and 0.05 eV at −3.", "At a charge of −1 the defect can capture a hole from the valence-band top, which frees 4.64 eV. The atoms then move, by 6.1 amu^½ Å in mass-weighted distance, and give 2.21 eV to phonons, so the emission peaks at 2.43 eV. Of that relaxation, 0.49 eV is the correction for the cell's size, mostly for the ions' polarisation beyond it. The motion and its forces are only those within the cell. By the forces that set off that motion, the phonons' mean energy is 53 meV, and so the Huang–Rhys factor is 42. That makes the band 0.81 eV wide at half its height in the cold, and 0.92 eV at 300 K. The two states' parabolas cross 0.67 eV up, which is the classical barrier to capture without light. Any error in DD-RSH-CAM's gap passes into these energies. Stiff modes rule the phonons' mean energy, so the Huang–Rhys factor is a lower bound. This isn't the light of a transition within Cr's own d or f shells, which wasn't calculated. This hybrid's light, as it's calculated here, wasn't checked against measurement.", "Where Cr has a partly filled d or f shell, its levels are less sure, since its starting structures and spins come from semilocal functionals, and a hybrid too can misplace such a shell.", "In the study in r²SCAN, the last hole at a charge of +3 is bound hardly more deeply, if at all, than one that traps itself in the perfect crystal, which gains 0.97 eV with its self-interaction avoided. So it may belong or pass to the host, and that charge may not be stable. In the study in r²SCAN, the last electron at a charge of −2 and −3 is bound hardly more deeply, if at all, than one that traps itself in the perfect crystal, which gains perhaps 0.66 eV with its self-interaction avoided. So it may belong or pass to the host, and those charges may not be stable. In our tests on oxides of Zn, Cd or main-group metals, DD-RSH-CAM's gap was usually wider than the measured one, in nine of them by 0.7 eV on average. So this gap may be too wide, and levels may lie nearer one edge or both than is given."]}, "run_times": ["HSE06 single point, with a search for lower states, in our DFT code, 2 runs (66 atoms): 251 to 405 s each on 8 vCPUs (AMD EPYC).", "HSE06 relaxation, with a search for lower states, in our DFT code, 11 runs (66 atoms): 174 to 5,161 s each on 8 vCPUs (AMD EPYC, Intel Xeon).", "HSE06 band edges of the host in our DFT code (6 atoms): 12 s on 16 vCPUs (AMD EPYC).", "HSE06 relaxation of the host's own cell in our DFT code (6 atoms): 43 s on 8 vCPUs (AMD EPYC).", "HSE06 band edges of the host in our DFT code (6 atoms): 22 s on 8 vCPUs (AMD EPYC).", "DD-RSH-CAM single point, with a search for lower states, in our DFT code, 2 runs (66 atoms): 415 to 908 s each on 8 vCPUs (AMD EPYC).", "DD-RSH-CAM relaxation, with a search for lower states, in our DFT code, 11 runs (66 atoms): 368 to 4,186 s each on 8 vCPUs (AMD EPYC, Intel Xeon).", "DD-RSH-CAM band edges of the host in our DFT code (6 atoms): 27 s on 16 vCPUs (AMD EPYC).", "DD-RSH-CAM relaxation of the host's own cell in our DFT code (6 atoms): 59 s on 8 vCPUs (AMD EPYC).", "DD-RSH-CAM band edges of the host in our DFT code (6 atoms): 104 s on 8 vCPUs (Intel Xeon).", "HSE06 single point of a reference in our DFT code, 2 runs (2 atoms): 29 to 32 s each on 8 vCPUs (AMD EPYC).", "r²SCAN single point, with a search for lower states, in our DFT code, 8 runs (66 atoms): 31 to 126 s each on 8 vCPUs (AMD EPYC, Intel Xeon).", "r²SCAN single point of a reference in our DFT code, 2 runs (2 atoms): 7 to 15 s each on 8 vCPUs (AMD EPYC, Intel Xeon).", "G₀W₀ of the host in our DFT code (6 atoms): 42 s on 16 vCPUs (AMD EPYC).", "G₀W₀ of a doped supercell in our DFT code (66 atoms): 46 s on 16 vCPUs (AMD EPYC)."]}